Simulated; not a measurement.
{"material": "amorphous SiO₂/largely crystalline HfO₂ with an oxide layer of 50% La and 50% Zr", "family": "dipole layers between amorphous silica and largely crystalline hafnia", "design": {"dopant": "Zr", "codopant": "La", "share": 50}, "added_cations_1e14_per_cm2": {"La": 3.63, "Zr": 3.63}, "method": "Learned potentials made this structure. NEP89 quenched the two films, and PET-MAD relaxed them, and then, with every mass set to 25 u, melted the middle of the stack at 5000 K, held it at 3200 K for 4.5 ps, cooled it to 1400 K in 9 ps and then to 100 K, and relaxed it. r²SCAN at 500 eV (PAW, Γ point, dipole correction) then relaxed it for up to 12 steps, towards 0.12 eV/Å. Atoms tagged 0 stayed where the potentials put them, and those tagged 2 moved as one body. The undoped stacks' and crystalline oxides' values were calculated beforehand in the DFT code, with the same PAW files. A threshold shift is the vacuum step of a blank, which is the same stack with a layer of HfO₂, less this stack's.", "check_against_measurements": "This method missed its check: for six elements, differences between mean shifts were 0.32 V off, where 0.25 was allowed and predicting no change gives 0.44. That supports a large change's direction, and not its size. The other quantities are unchecked. No measured shift was compared for Zr.", "limits": "There is no silicon channel, gate metal or fixed charge, and the layer was put at the interface by hand. The potentials have no explicit long-range electrostatics. PET-MAD's energies favour large dipoles more than r²SCAN's do, so it probably exaggerates differences between layers. The slab's free faces can set its gap. The melt's height is fixed by an assumed volume for each oxide, which the added thickness mostly repeats.", "note": "This is one small glass. Its step scatters from glass to glass by 0.6 to 1.2 V, depending on the layer, so only the mean of many is a prediction. A state's shares are as the DFT code divides it among the atoms, and another division would give other shares.", "zero_of_the_shifts": "The blank only adds HfO₂ to HfO₂, which should shift nothing, yet its vacuum step lies 0.26 ± 0.05 V from that of the stack with no layer, for an unknown cause. So the zero of these shifts is unsure by about that much, and those from the blank were mostly more negative than the measured ones.", "threshold_shift_of_all_cells_V": {"mean": -0.437, "standard_error": 0.067, "cells": 128, "mean_from_the_stack_with_no_layer": -0.173}, "r2SCAN": {"vacuum_step_hafnia_less_silica_eV": -0.988, "slab_gap_eV": 4.323, "highest_filled_state_shares": {"O": 0.93, "Si": 0.0, "Hf": 0.03, "La": 0.03, "Zr": 0.01}, "lowest_empty_state_shares": {"O": 0.4, "Si": 0.0, "Hf": 0.59, "La": 0.0, "Zr": 0.0}, "threshold_shift_V": -0.639, "largest_force_left_eV_per_angstrom": 0.087, "dopants": {"La": {"effective_coordination_number": 5.46, "oxygen_bond_angstrom": 2.397, "share_of_its_oxygens_on_Si": 0.32, "share_of_its_oxygens_on_Hf": 0.63}, "Zr": {"effective_coordination_number": 4.93, "oxygen_bond_angstrom": 2.063, "share_of_its_oxygens_on_Si": 0.55, "share_of_its_oxygens_on_Hf": 0.4}}, "Si_O_Si_bridges": 40, "oxygens_on_one_Si": 15, "O_O_bonds": 0}, "structure_from_the_learned_potentials": {"cell_angstrom": [10.5, 10.5, 30.0], "elements": "O O O Si O Si Si Si O O O O O O Si O Si Si O O O O O O Si O Si O O Si Si Si O Si O O O Si Si O O O O O O O O Si O O O Si O Si O O O O O O Si O Si O Si O Si O Si O Si O O O O O O O Hf O O O O O O Hf Hf Hf O Hf O Hf O O Hf O O O O O O O O O O Hf O O Hf O O O O Hf O Hf Hf O O O O Hf O Hf O O Hf O O O Hf Hf O O Hf Hf Hf Hf O Hf Hf O O Hf O La O Zr La O O Zr O O La Zr O O O O O O La O O Zr", "tags": "1010001111111110011110001100010101011111001110111010111000000010011100001121121121221222111112221212112112221122111122222121122111112122222122211111111111111111111111", "positions_angstrom": [[5.369, 8.308, 12.23], [4.009, 0.845, 6.05], [9.002, 0.752, 17.029], [4.506, 9.771, 6.165], [3.148, 3.468, 6.517], [2.521, 4.906, 7.114], [2.996, 5.635, 10.082], [8.288, 3.048, 9.207], [3.124, 9.348, 11.254], [8.426, 7.644, 15.429], [9.712, 5.555, 11.642], [5.705, 2.786, 13.207], [2.034, 4.863, 11.109], [4.624, 8.421, 17.098], [2.08, 8.121, 11.283], [4.399, 2.02, 8.41], [7.486, 9.611, 6.356], [5.374, 3.066, 9.203], [1.071, 1.389, 14.264], [0.421, 8.475, 10.915], [5.049, 0.483, 12.202], [7.993, 0.663, 6.215], [10.472, 0.589, 6.6], [8.596, 8.468, 5.942], [4.783, 9.565, 11.466], [0.025, 7.184, 16.933], [9.773, 7.464, 6.498], [3.448, 8.718, 5.454], [9.188, 4.302, 8.627], [2.476, 2.241, 13.95], [3.411, 1.947, 7.113], [9.996, 7.219, 15.352], [0.634, 7.739, 5.608], [8.264, 4.933, 11.464], [2.069, 1.305, 7.771], [2.376, 7.164, 10.014], [1.965, 7.406, 12.759], [4.732, 2.062, 12.142], [1.982, 7.976, 14.384], [7.194, 5.927, 10.697], [2.666, 6.396, 6.406], [0.243, 10.16, 8.995], [10.365, 5.889, 14.455], [4.982, 2.834, 10.745], [8.238, 3.425, 10.782], [9.349, 5.873, 6.425], [5.59, 9.818, 10.066], [9.304, 9.009, 11.702], [8.738, 8.869, 10.158], [8.902, 1.745, 8.493], [6.816, 2.534, 8.808], [9.834, 4.478, 7.139], [4.468, 5.81, 10.774], [6.975, 3.522, 13.883], [5.724, 4.659, 8.914], [1.863, 9.152, 7.294], [10.144, 7.732, 8.075], [6.03, 9.548, 5.584], [9.42, 3.087, 6.334], [0.948, 4.583, 7.288], [9.185, 1.55, 6.893], [3.348, 5.159, 8.471], [5.8, 5.991, 9.857], [7.209, 9.273, 7.919], [2.166, 7.961, 6.18], [7.525, 4.734, 12.926], [10.126, 8.73, 9.351], [9.59, 0.009, 12.164], [1.078, 0.036, 7.655], [4.611, 9.432, 7.763], [5.838, 8.989, 8.717], [5.655, 7.423, 9.106], [5.964, 2.783, 18.751], [3.32, 6.254, 18.667], [1.711, 4.308, 24.494], [5.882, 0.774, 16.964], [0.59, 9.564, 18.89], [4.15, 0.799, 24.544], [9.735, 0.714, 18.899], [8.412, 4.3, 20.704], [1.746, 2.561, 22.537], [0.532, 4.282, 17.271], [1.71, 0.808, 24.49], [6.963, 7.802, 24.495], [0.623, 0.813, 20.944], [5.588, 4.302, 23.021], [0.339, 4.305, 23.018], [8.256, 6.051, 24.118], [3.123, 4.441, 20.508], [7.236, 2.636, 20.425], [3.353, 4.339, 17.15], [2.173, 6.255, 20.483], [5.893, 7.755, 20.849], [4.153, 4.301, 24.545], [5.587, 0.8, 23.022], [9.4, 0.804, 24.546], [5.897, 6.03, 18.832], [1.748, 9.553, 22.536], [3.186, 8.085, 20.297], [9.403, 4.303, 24.544], [5.998, 9.302, 14.948], [0.631, 7.797, 20.878], [9.719, 2.556, 22.728], [6.633, 4.157, 15.303], [0.846, 6.099, 19.032], [8.254, 9.551, 24.12], [9.724, 9.556, 22.731], [4.471, 2.551, 22.731], [7.271, 9.474, 20.459], [3.465, 2.568, 18.947], [6.998, 6.054, 22.535], [9.722, 6.053, 22.725], [5.862, 9.565, 19.022], [4.45, 4.404, 18.97], [8.438, 7.728, 20.647], [9.979, 4.3, 19.147], [8.253, 2.553, 24.121], [4.472, 9.55, 22.728], [6.999, 9.547, 22.537], [6.962, 4.305, 24.491], [1.712, 7.802, 24.488], [4.789, 0.936, 18.871], [1.749, 6.05, 22.532], [9.904, 7.698, 19.127], [0.619, 4.147, 20.822], [4.473, 6.051, 22.728], [0.337, 0.806, 23.021], [5.854, 0.942, 20.815], [3.173, 0.607, 20.339], [5.841, 4.304, 20.845], [1.842, 9.652, 20.462], [2.027, 2.454, 20.448], [9.404, 7.801, 24.541], [0.74, 2.22, 18.884], [0.34, 7.802, 23.016], [5.591, 7.8, 23.021], [3.004, 6.05, 24.117], [3.002, 2.552, 24.119], [4.152, 7.8, 24.545], [7.283, 5.993, 20.403], [3.004, 9.549, 24.119], [6.996, 2.551, 22.538], [6.96, 0.802, 24.491], [4.767, 7.753, 18.946], [8.138, 2.356, 14.182], [7.398, 2.556, 16.766], [8.773, 5.963, 18.848], [1.851, 5.8, 17.076], [6.689, 7.353, 13.726], [0.426, 8.412, 14.648], [8.681, 2.739, 18.773], [9.844, 1.613, 13.326], [8.585, 9.28, 18.776], [8.351, 0.778, 20.384], [7.441, 9.407, 16.703], [0.814, 4.942, 12.818], [2.01, 3.783, 14.201], [3.363, 0.331, 17.535], [10.46, 3.157, 12.467], [3.149, 2.164, 12.481], [2.985, 9.201, 14.547], [3.486, 1.581, 15.059], [2.118, 2.374, 16.894], [2.381, 6.749, 15.365], [8.565, 8.081, 12.699], [4.292, 10.063, 15.818]]}, "structure_after_r2SCAN": {"cell_angstrom": [10.5, 10.5, 30.0], "elements": "O O O Si O Si Si Si O O O O O O Si O Si Si O O O O O O Si O Si O O Si Si Si O Si O O O Si Si O O O O O O O O Si O O O Si O Si O O O O O O Si O Si O Si O Si O Si O Si O O O O O O O Hf O O O O O O Hf Hf Hf O Hf O Hf O O Hf O O O O O O O O O O Hf O O Hf O O O O Hf O Hf Hf O O O O Hf O Hf O O Hf O O O Hf Hf O O Hf Hf Hf Hf O Hf Hf O O Hf O La O Zr La O O Zr O O La Zr O O O O O O La O O Zr", "tags": "1010001111111110011110001100010101011111001110111010111000000010011100001121121121221222111112221212112112221122111122222121122111112122222122211111111111111111111111", "positions_angstrom": [[5.317, 8.292, 12.193], [4.009, 0.845, 6.05], [9.118, 0.785, 16.849], [4.506, 9.771, 6.165], [3.148, 3.468, 6.517], [2.521, 4.906, 7.114], [3.014, 5.646, 10.064], [8.274, 3.052, 9.167], [3.123, 9.396, 11.188], [8.484, 7.608, 15.37], [9.722, 5.522, 11.558], [5.673, 2.83, 13.168], [2.039, 4.872, 11.068], [4.84, 8.439, 16.913], [2.108, 8.145, 11.22], [4.399, 2.02, 8.41], [7.486, 9.611, 6.356], [5.396, 3.082, 9.143], [1.098, 1.349, 14.133], [0.441, 8.462, 10.88], [5.059, 0.49, 12.192], [7.993, 0.663, 6.215], [10.472, 0.589, 6.6], [8.596, 8.468, 5.942], [4.779, 9.578, 11.442], [0.136, 7.192, 16.815], [9.773, 7.464, 6.498], [3.448, 8.718, 5.454], [9.188, 4.302, 8.627], [2.484, 2.207, 13.796], [3.411, 1.947, 7.113], [10.057, 7.211, 15.256], [0.634, 7.739, 5.608], [8.262, 4.922, 11.399], [2.069, 1.305, 7.771], [2.417, 7.179, 9.964], [2.028, 7.417, 12.678], [4.756, 2.07, 12.079], [2.041, 7.989, 14.282], [7.215, 5.92, 10.623], [2.666, 6.396, 6.406], [0.243, 10.16, 8.995], [10.412, 5.869, 14.378], [5.097, 2.823, 10.696], [8.184, 3.402, 10.743], [9.349, 5.873, 6.425], [5.614, 9.829, 10.06], [9.298, 8.97, 11.681], [8.736, 8.852, 10.138], [8.902, 1.745, 8.493], [6.824, 2.596, 8.64], [9.834, 4.478, 7.139], [4.484, 5.79, 10.764], [6.96, 3.554, 13.812], [5.705, 4.68, 8.861], [1.863, 9.152, 7.294], [10.144, 7.732, 8.075], [6.03, 9.548, 5.584], [9.42, 3.087, 6.334], [0.948, 4.583, 7.288], [9.185, 1.55, 6.893], [3.348, 5.159, 8.471], [5.8, 5.987, 9.829], [7.209, 9.273, 7.919], [2.166, 7.961, 6.18], [7.516, 4.76, 12.856], [10.13, 8.729, 9.347], [9.563, -0.028, 12.142], [1.078, 0.036, 7.655], [4.611, 9.432, 7.763], [5.838, 8.989, 8.717], [5.655, 7.423, 9.106], [6.123, 2.806, 18.602], [3.491, 6.28, 18.498], [1.901, 4.326, 24.324], [5.993, 0.828, 16.8], [0.748, 9.585, 18.713], [4.34, 0.816, 24.374], [9.879, 0.727, 18.713], [8.586, 4.318, 20.555], [1.936, 2.579, 22.367], [0.664, 4.29, 17.12], [1.9, 0.826, 24.32], [7.153, 7.82, 24.324], [0.796, 0.829, 20.778], [5.778, 4.32, 22.85], [0.53, 4.322, 22.848], [8.446, 6.069, 23.948], [3.295, 4.476, 20.338], [7.407, 2.654, 20.263], [3.476, 4.363, 16.987], [2.354, 6.294, 20.314], [6.068, 7.768, 20.668], [4.343, 4.318, 24.374], [5.778, 0.818, 22.851], [9.591, 0.821, 24.376], [6.064, 6.042, 18.662], [1.938, 9.57, 22.366], [3.359, 8.13, 20.096], [9.594, 4.32, 24.374], [6.11, 9.37, 14.774], [0.815, 7.823, 20.704], [9.909, 2.573, 22.558], [6.647, 4.217, 15.225], [1.008, 6.101, 18.883], [8.444, 9.568, 23.95], [9.914, 9.574, 22.56], [4.661, 2.568, 22.561], [7.443, 9.488, 20.291], [3.625, 2.592, 18.781], [7.188, 6.071, 22.365], [9.912, 6.071, 22.555], [6.03, 9.588, 18.854], [4.605, 4.428, 18.802], [8.615, 7.747, 20.485], [10.136, 4.319, 19.006], [8.443, 2.57, 23.951], [4.663, 9.567, 22.558], [7.189, 9.565, 22.367], [7.153, 4.322, 24.321], [1.902, 7.819, 24.318], [4.949, 0.961, 18.717], [1.939, 6.067, 22.362], [10.067, 7.72, 18.959], [0.793, 4.151, 20.656], [4.663, 6.068, 22.558], [0.527, 0.824, 22.851], [6.028, 0.961, 20.645], [3.34, 0.627, 20.17], [6.015, 4.327, 20.678], [2.003, 9.679, 20.288], [2.191, 2.469, 20.278], [9.594, 7.819, 24.37], [0.902, 2.216, 18.718], [0.53, 7.82, 22.846], [5.781, 7.818, 22.851], [3.194, 6.068, 23.946], [3.193, 2.57, 23.949], [4.343, 7.818, 24.374], [7.451, 6.01, 20.236], [3.194, 9.567, 23.948], [7.186, 2.569, 22.368], [7.15, 0.819, 24.321], [4.941, 7.765, 18.766], [8.13, 2.397, 14.098], [7.528, 2.617, 16.636], [8.932, 5.973, 18.698], [1.976, 5.802, 16.94], [6.674, 7.342, 13.689], [0.478, 8.404, 14.541], [8.847, 2.752, 18.625], [9.835, 1.593, 13.27], [8.745, 9.3, 18.607], [8.519, 0.79, 20.212], [7.519, 9.442, 16.58], [0.806, 4.907, 12.745], [2.026, 3.744, 14.099], [3.51, 0.324, 17.392], [10.448, 3.12, 12.384], [3.154, 2.185, 12.324], [3.048, 9.211, 14.449], [3.536, 1.554, 14.872], [2.263, 2.394, 16.743], [2.469, 6.75, 15.229], [8.589, 7.998, 12.655], [4.401, 10.097, 15.657]]}, "run_times": ["melt and quench of 2 cells with the learned potential PET-MAD, 64 runs (166 atoms): 2,901 to 5,282 s each on 4 vCPUs (AMD EPYC, Intel Xeon).", "r²SCAN relaxation, 128 runs (166 atoms): 140 to 1,942 s each on 16 vCPUs (AMD EPYC, Intel Xeon).", "HSE06 single point, 4 runs (166 atoms): 425 to 568 s each on 16 vCPUs (AMD EPYC)."]}